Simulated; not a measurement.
{"material": "amorphous Ti₀.₉Dy₀.₁O₁.₉₅ on GaN", "family": "amorphous insulators on GaN and silicon carbide", "design": {"channel": "GaN", "host": "Ti", "guest": "Dy", "share": 0.1, "nitrogen": 0}, "what": "one cell of amorphous Ti₀.₉Dy₀.₁O₁.₉₅", "formula": "Dy4Ti32O70", "method": "Quenched from the melt with the learned potential PET-MAD, which also gave the vibrations, and relaxed with its cell in r²SCAN (our DFT code). The gap with vibrations is from one snapshot, so its difference from the gap at rest is noisy. A gap is at Γ. It passes over one filled level for every 20 anions, and up to as many empty ones that are spread over fewer than ten atoms. The number of empty levels that are passed over is 1 in r²SCAN, 1 in HSE06, and in dielectric-dependent PBE0 1 at rest and 0 in the snapshot. So those four gaps may not all end on the same level. With no empty level passed over in each, and the same filled ones, the gaps would be 3.38, 4.58, 5.00 and 4.67 eV. Our DFT code is version 0.2.0, and VASP is version 6.6.1, in our patched build r10. PET-MAD gives forces in two ways, as the gradient of its energy and by a quicker direct prediction, which needn't agree with it. This cell was quenched with the gradient, and the glasses in the method's own check against measurements with the direct forces. The optical permittivity is from r²SCAN in VASP.", "check_against_measurements": {"summary": "Barriers for holes were compared with 18 photoemission values from three groups, mostly of simple oxides on GaN. A change of insulator within one group's values was 0.63 eV off, against 1.03 eV for predicting no change, but among the metal oxides alone it was hardly better than predicting no change. Barriers for electrons failed the same check (1.6 eV off, no better than no change), and oxynitrides, the interface's own dipole and the other properties are unchecked.", "properties": {"barrier for holes": {"bar": "missed, with an error in a change of 0.63 eV, where 0.5 was allowed and predicting no change gives 1.03", "least_change_taken_as_resolved": "0.65 eV"}}, "failed": {"barrier for electrons": "an error in a change of 1.63 eV, against a bar of 0.50 and 1.60 for predicting no change"}}, "known_limit": "Against 12 measured cases on GaN and SiC, ten of this method's conduction edges were within about 0.8 eV, as often high as low. MgO's was about 3 eV too low, and that of an oxide of Al and Ti 1.5 eV too high. So a change in the barrier for electrons between insulators was no better than predicting none. Where our DFT code holds a lanthanide's 4f shell in the core, it uses pslibrary's PAW files with an added f projector. That projector was set by agreement with VASP, so a repeat in VASP isn't wholly independent.", "caveats": ["The learned potential treated Dy as Y. DFT has Dy with its 4f shell in the core, so the edges leave out any 4f levels.", "By our own rule, a cell is partly crystallised if its cations' strongest Bragg peak is over half a perfect crystal's. Glassy ones have 0.15 to 0.4 of it, and some lie between.", "The hybrid's gaps of these glasses can miss those of real films by about 2 eV either way. Silica's is 9.9 eV against a measured 8.9 (Afanas'ev and Stesmans, 2000), and MgO's barriers on GaN are 2.3 eV for holes and 0.1 for electrons, against a measured 1.2 and 2.8 (Supardan and colleagues, 2019)."], "quench_ps": 13.8, "partly_crystallised": false, "density_g_cm3": 4.008, "optical_permittivity_zz": 4.666, "gap_ev": {"r2scan": 3.5, "hse06": 4.704, "dielectric_dependent_pbe0": 5.124, "dielectric_dependent_pbe0_with_vibrations": 4.666}, "cations": {"Dy": {"anions_around": 7.25, "median_bond_angstrom": 2.362}, "Ti": {"anions_around": 5.344, "median_bond_angstrom": 1.938}}, "largest_force_left_ev_angstrom": 0.049, "structure_from_learned_potential": {"lattice_angstrom": [[11.195, 0.0, 0.0], [0.0, 11.195, 0.0], [0.0, 0.0, 11.195]], "sites_fractional": [["O", 0.0292, 0.4516, 0.1099], ["Dy", 0.8253, 0.1467, 0.6966], ["Ti", 0.8404, 0.8427, 0.753], ["Ti", 0.4643, 0.4668, 0.4285], ["Ti", 0.3688, 0.8627, 0.7322], ["Ti", 0.1538, 0.5558, 0.487], ["O", 0.0093, 0.6407, 0.5173], ["O", 0.639, 0.0186, 0.0051], ["O", 0.3646, 0.9382, 0.5725], ["O", 0.0694, 0.3999, 0.4793], ["O", 0.4617, 0.3087, 0.3713], ["O", 0.0792, 0.8897, 0.4502], ["O", 0.6864, 0.2647, 0.6188], ["Ti", 0.402, 0.7512, 0.4979], ["O", 0.8116, 0.9913, 0.8352], ["Ti", 0.1172, 0.3255, 0.6363], ["Dy", 0.1446, 0.7741, 0.982], ["Ti", 0.3068, 0.1806, 0.1121], ["Dy", 0.8478, 0.0539, 0.0171], ["Ti", 0.913, 0.3428, 0.4799], ["O", 0.4668, 0.9236, 0.8412], ["O", 0.137, 0.5989, 0.8849], ["O", 0.6233, 0.0536, 0.4387], ["O", 0.6212, 0.0899, 0.7534], ["O", 0.8396, 0.6686, 0.734], ["Ti", 0.116, 0.0138, 0.1602], ["Ti", 0.6511, 0.9181, 0.1671], ["O", 0.59, 0.4122, 0.0162], ["O", 0.3015, 0.4364, 0.453], ["Ti", 0.2362, 0.609, 0.7434], ["O", 0.0372, 0.0683, 0.2901], ["O", 0.7888, 0.8989, 0.6171], ["O", 0.36, 0.5204, 0.7737], ["O", 0.3618, 0.8463, 0.3508], ["O", 0.4484, 0.7397, 0.6582], ["Ti", 0.3065, 0.2666, 0.3938], ["O", 0.3667, 0.483, 0.0192], ["Ti", 0.7431, 0.377, 0.9357], ["Ti", 0.2908, 0.0965, 0.5996], ["O", 0.6952, 0.8045, 0.8358], ["O", 0.4167, 0.1835, 0.6281], ["O", 0.2585, 0.7685, 0.8112], ["O", 0.8674, 0.1753, 0.4672], ["Ti", 0.5944, 0.3458, 0.1907], ["Ti", 0.7136, 0.8524, 0.4558], ["O", 0.5505, 0.8461, 0.4795], ["O", 0.5018, 0.3416, 0.8076], ["O", 0.2335, 0.9923, 0.7343], ["O", 0.9624, 0.2916, 0.6491], ["Ti", 0.3696, 0.8647, 0.1838], ["O", 0.841, 0.9634, 0.4045], ["O", 0.9133, 0.3493, 0.3182], ["O", 0.1689, 0.856, 0.2085], ["O", 0.5243, 0.8125, 0.1239], ["O", 0.1382, 0.1621, 0.0663], ["O", 0.9484, 0.7692, 0.2614], ["O", 0.6765, 0.2711, 0.3108], ["Ti", 0.02, 0.5082, 0.9613], ["O", 0.0248, 0.9507, 0.0477], ["Ti", 0.8557, 0.7178, 0.134], ["Ti", 0.4347, 0.3567, 0.9707], ["O", 0.6959, 0.8294, 0.2917], ["O", 0.7697, 0.3424, 0.1069], ["O", 0.861, 0.4936, 0.9263], ["Ti", 0.8856, 0.432, 0.1876], ["O", 0.6849, 0.4756, 0.7979], ["O", 0.8245, 0.5746, 0.2159], ["O", 0.7585, 0.7017, 0.4866], ["O", 0.3493, 0.101, 0.424], ["O", 0.5257, 0.4711, 0.5824], ["O", 0.1663, 0.6309, 0.3455], ["Ti", 0.1408, 0.2243, 0.9], ["Ti", 0.0884, 0.7764, 0.3322], ["Ti", 0.5593, 0.2263, 0.6956], ["O", 0.5005, 0.9932, 0.2455], ["O", 0.7519, 0.0664, 0.2041], ["O", 0.5431, 0.4853, 0.2452], ["O", 0.1914, 0.2129, 0.5195], ["O", 0.5453, 0.6269, 0.8634], ["O", 0.1468, 0.4861, 0.6677], ["O", 0.4481, 0.6296, 0.4101], ["O", 0.998, 0.0442, 0.6186], ["O", 0.3206, 0.7446, 0.0817], ["O", 0.2534, 0.6659, 0.572], ["Ti", 0.5225, 0.5013, 0.7435], ["Ti", 0.9817, 0.021, 0.441], ["Dy", 0.5017, 0.6225, 0.0661], ["Ti", 0.6258, 0.9609, 0.8604], ["O", 0.0715, 0.3625, 0.8892], ["O", 0.2516, 0.2546, 0.2457], ["O", 0.9758, 0.6789, 0.0308], ["O", 0.2984, 0.0161, 0.1286], ["O", 0.0184, 0.1105, 0.8625], ["O", 0.4613, 0.2586, 0.1169], ["Ti", 0.7124, 0.6356, 0.8693], ["Ti", 0.4701, 0.9864, 0.4043], ["O", 0.7903, 0.8647, 0.081], ["O", 0.8227, 0.4642, 0.5342], ["Ti", 0.7409, 0.129, 0.3548], ["O", 0.0103, 0.8551, 0.7965], ["Ti", 0.8606, 0.615, 0.5727], ["Ti", 0.0712, 0.9981, 0.7534], ["O", 0.3081, 0.2402, 0.9525], ["O", 0.7093, 0.648, 0.0273], ["O", 0.1944, 0.2161, 0.7389], ["O", 0.7871, 0.2361, 0.8828]]}, "structure_after_r2scan": {"lattice_angstrom": [[11.31, 0.135, 0.287], [0.135, 11.334, -0.154], [0.287, -0.154, 10.682]], "sites_fractional": [["O", 0.0458, 0.455, 0.1088], ["Dy", 0.8326, 0.1599, 0.7056], ["Ti", 0.8541, 0.8215, 0.7492], ["Ti", 0.4675, 0.4837, 0.4176], ["Ti", 0.3625, 0.8776, 0.7452], ["Ti", 0.1553, 0.5536, 0.4756], ["O", 0.0051, 0.6489, 0.4833], ["O", 0.6458, 0.0143, 0.0057], ["O", 0.3667, 0.9489, 0.5775], ["O", 0.0697, 0.4082, 0.4758], ["O", 0.4655, 0.3205, 0.3562], ["O", 0.0611, 0.8869, 0.4532], ["O", 0.6993, 0.282, 0.6334], ["Ti", 0.384, 0.7633, 0.4977], ["O", 0.8176, 0.9808, 0.8125], ["Ti", 0.1099, 0.3452, 0.6527], ["Dy", 0.1406, 0.7648, 0.0025], ["Ti", 0.3007, 0.1791, 0.1082], ["Dy", 0.8561, 0.0461, 0.0097], ["Ti", 0.9171, 0.3405, 0.4703], ["O", 0.47, 0.9355, 0.8453], ["O", 0.1536, 0.5952, 0.8906], ["O", 0.589, 0.1107, 0.5026], ["O", 0.6349, 0.0899, 0.7465], ["O", 0.8473, 0.6493, 0.7448], ["Ti", 0.1172, 0.008, 0.1631], ["Ti", 0.6575, 0.9193, 0.1599], ["O", 0.5805, 0.407, 0.0171], ["O", 0.3053, 0.4516, 0.4467], ["Ti", 0.2473, 0.623, 0.7403], ["O", 0.0257, 0.0606, 0.2959], ["O", 0.8403, 0.8176, 0.5873], ["O", 0.3688, 0.5271, 0.7494], ["O", 0.3756, 0.8664, 0.3522], ["O", 0.4343, 0.752, 0.6589], ["Ti", 0.3117, 0.2793, 0.3941], ["O", 0.367, 0.4809, 0.0153], ["Ti", 0.7384, 0.372, 0.9438], ["Ti", 0.2824, 0.111, 0.6104], ["O", 0.6919, 0.8033, 0.8202], ["O", 0.4013, 0.1761, 0.6685], ["O", 0.2582, 0.7778, 0.8284], ["O", 0.8568, 0.1713, 0.463], ["Ti", 0.582, 0.3396, 0.1959], ["Ti", 0.7161, 0.8174, 0.4389], ["O", 0.5679, 0.8621, 0.4874], ["O", 0.5048, 0.3373, 0.7935], ["O", 0.2201, 0.992, 0.7425], ["O", 0.9622, 0.2965, 0.6463], ["Ti", 0.3575, 0.8597, 0.1827], ["O", 0.8037, 0.9624, 0.4227], ["O", 0.9165, 0.3451, 0.302], ["O", 0.1689, 0.8538, 0.2119], ["O", 0.5181, 0.8367, 0.1271], ["O", 0.1355, 0.1559, 0.0687], ["O", 0.9472, 0.7694, 0.2545], ["O", 0.6705, 0.2601, 0.3132], ["Ti", 0.0264, 0.5116, 0.9613], ["O", 0.0366, 0.9439, 0.0412], ["Ti", 0.8416, 0.7172, 0.1381], ["Ti", 0.4316, 0.3507, 0.9628], ["O", 0.7089, 0.7967, 0.2659], ["O", 0.7483, 0.3447, 0.1216], ["O", 0.8696, 0.4609, 0.9675], ["Ti", 0.8827, 0.4316, 0.169], ["O", 0.6943, 0.4749, 0.805], ["O", 0.8274, 0.57, 0.2204], ["O", 0.7295, 0.6628, 0.478], ["O", 0.3539, 0.1165, 0.4295], ["O", 0.5405, 0.4743, 0.5663], ["O", 0.1811, 0.6343, 0.3324], ["Ti", 0.133, 0.2275, 0.9019], ["Ti", 0.0731, 0.7616, 0.3455], ["Ti", 0.5711, 0.2053, 0.6581], ["O", 0.5738, 0.0158, 0.2905], ["O", 0.7724, 0.0589, 0.2017], ["O", 0.544, 0.4917, 0.2451], ["O", 0.2058, 0.2474, 0.5317], ["O", 0.5398, 0.6236, 0.8606], ["O", 0.1459, 0.5084, 0.6615], ["O", 0.4487, 0.6451, 0.4055], ["O", 0.9909, 0.0456, 0.6187], ["O", 0.326, 0.729, 0.0907], ["O", 0.2442, 0.6843, 0.5641], ["Ti", 0.5315, 0.4874, 0.7371], ["Ti", 0.954, 0.0122, 0.445], ["Dy", 0.4964, 0.6158, 0.0733], ["Ti", 0.6304, 0.9604, 0.851], ["O", 0.0767, 0.3692, 0.8585], ["O", 0.2463, 0.2609, 0.2475], ["O", 0.9663, 0.672, 0.0208], ["O", 0.3033, 0.0165, 0.1341], ["O", 0.0071, 0.1141, 0.8706], ["O", 0.4561, 0.2498, 0.109], ["Ti", 0.701, 0.6374, 0.8646], ["Ti", 0.4824, 0.0044, 0.4367], ["O", 0.7991, 0.8611, 0.0627], ["O", 0.8378, 0.4684, 0.5322], ["Ti", 0.7193, 0.1201, 0.357], ["O", 0.014, 0.8438, 0.7921], ["Ti", 0.8574, 0.6241, 0.5629], ["Ti", 0.0597, 0.9925, 0.7586], ["O", 0.2978, 0.2456, 0.9467], ["O", 0.7008, 0.6457, 0.0302], ["O", 0.176, 0.2051, 0.7374], ["O", 0.787, 0.2256, 0.9]]}, "run_times": ["r²SCAN and HSE06 on the channel's crystal in our DFT code (4 atoms): 11 s on 16 vCPUs (Intel Xeon).", "melt and quench of the insulator on the channel with PET-MAD, 10 runs (286 atoms): 1,099 to 1,858 s each on 16 vCPUs (AMD EPYC).", "r²SCAN relaxation of the stack in our DFT code, 10 runs (376 atoms): 395 to 1,068 s each on 16 vCPUs (AMD EPYC, Intel Xeon).", "melt, quench and vibrations of the glass with PET-MAD, on its energy's gradient, 6 runs (106 atoms): 3,571 to 3,688 s each on 4 vCPUs (AMD EPYC).", "r²SCAN relaxation of the glass in our DFT code, 6 runs (106 atoms): 154 to 580 s each on 16 vCPUs (AMD EPYC).", "levels of the glass in our DFT code, once with HSE06 and twice with dielectric-dependent PBE0, 6 runs (106 atoms): 345 to 562 s each on 16 vCPUs (AMD EPYC, Intel Xeon)."]}